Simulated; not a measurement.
{"formula": "SiO2", "space_group": "I4/mcm", "property": "relaxed structure and formation energy", "method": {"name": "r²SCAN", "program": "dft", "known_error": "On oxides and halides in our tests, it missed measured formation enthalpies by 0.07 eV per atom and volumes by 1% on average. Its competing phases and elements may have used any of our builds. Put on one zero, their energies agreed within 0.13 meV per atom in nine of ten, but about one magnetic run in fifty ended in another state."}, "notes": ["A learned potential took the relaxation's first steps, and DFT finished it. No distortion of lower symmetry was looked for, except any that an order of spins or orbitals brings, so the crystal may be unstable against one.", "The hull is built from a list of measured and predicted phases of these elements, in the same method. Most of those were relaxed by a learned potential and then loosely by DFT, which in a few left the potential's cell as it was.", "A label such as O1 counts that element's sites, in the structure's order.", "The formation energy is relative to diamond Si and O₂ molecules.", "The gap in r²SCAN is typically 20 to 30% too narrow, by our tests."], "structure": {"cell": {"a": 10.121, "c": 8.546}, "sites": [["Si", "16l", 0.1448, 0.6448, 0.1875], ["O", "8e", 0.25, 0.25, 0.25], ["O", "8h", 0.1442, 0.6442, 0], ["O", "16j", 0.3149, 0, 0.25]], "relaxed_in": "r²SCAN", "before_relaxation": {"source": "a calculated one from the Open Quantum Materials Database", "space_group": "I4/mcm", "cell": {"a": 10.091, "c": 8.526}, "sites": [["Si", "16l", 0.1447, 0.6447, 0.1876], ["O", "8e", 0.25, 0.25, 0.25], ["O", "8h", 0.143, 0.643, 0], ["O", "16j", 0.3123, 0, 0.25]]}}, "values": {"formation_energy_eV_per_atom": -2.998, "energy_above_hull_meV_per_atom": 23, "cohesive_energy_eV_per_atom": 6.45, "band_gap_eV": 6.24, "gap_is_direct": false, "least_direct_gap_eV": 6.27, "density_g_per_cm3": 1.82, "volume_Å3_per_atom": 18.24, "magnetic_order": "none", "dimensions_of_bonding": 3, "is_polar": false, "nearest_neighbours_Å": {"Si–O": 1.6}, "neighbours": {"Si": "4 O (2 at 1.60 and 2 at 1.61 Å) [SiO₄ tetrahedron]", "O1": "2 Si at 1.60 Å (180° apart)", "O2": "2 Si at 1.60 Å (179° apart)", "O3": "2 Si at 1.61 Å (151° apart)"}, "shortest_distances_of_other_pairs_Å": {"Si–Si": 3.12}, "lowest_mixture_of_other_formulas": [{"formula": "Si6O13", "space_group": "C2/m", "share_of_atoms": 0.745, "formation_energy_eV_per_atom": -2.693, "structure_is_from": "the Materials Project"}, {"formula": "Si5O8", "space_group": "P1", "share_of_atoms": 0.255, "formation_energy_eV_per_atom": -2.453, "structure_is_from": "the Materials Project"}], "energy_above_that_mixture_meV_per_atom": -366}, "measured": ["Measured on SiO2 (phase not stated): band gap 9.0 eV (indirect).", "Measured on SiO2 (quartz, P3121): band gap 9.0 eV (approximate).", "Measured on SiO2 (amorphous, fused silica): band gap 9.0 eV (298 K).", "Measured on SiO2 (amorphous, silica glass): cohesive energy 6.42 eV per atom (mean atomisation enthalpy).", "Measured on SiO2 (phase not stated): cohesive energy 6.24 eV per atom (atomization enthalpy at 298 K, from measured heats, thermochemical cycle).", "Measured on SiO2 (phase not stated): cohesive energy 6.25 eV per atom (from heats of formation and atomization).", "Measured on SiO2 (amorphous, fused quartz fiber): density 2.2 g/cm³.", "Measured on SiO2 (hexagonal): density 2650 kg/m³ (298 K).", "Measured on SiO2 (phase not stated): density 2.6 g/cm³ (298 K).", "Measured on SiO2 (alpha, P3121): formation enthalpy -910.94 kJ/mol (298 K).", "Measured on SiO2 (P3121): formation enthalpy -910.9 kJ/mol, or -3.147 eV/atom (298 K, Kubaschewski thermochemical tables).", "Measured on SiO2 (P42/mnm): optical gap 8.75 eV (single crystal, 290 K, optical absorption threshold).", "Measured on SiO2 (P3121): volume 12.56 Å³/atom (diffraction).", "Measured on SiO2 (P3121): volume 12.58 Å³/atom (diffraction).", "Measured on SiO2 (P3121): volume 12.62 Å³/atom (diffraction)."], "notes_on_the_results": {"notes": ["Through its 4 O, Si shares corners with 4 Si (Si–O–Si 151 to 180°).", "The crystal lies 23 meV per atom above another structure of this formula, a measured one (COD 9005017) in space group P3_221. That structure has a formation energy of −3.021 eV per atom and 12.6 Å³ per atom, and is listed with 9 atoms in its primitive cell. On its own mesh of k-points, that structure's gap is 6.6 eV in r²SCAN.", "No moments survive from a start with parallel spins.", "The band gap is indirect, from the zone-boundary point k = (1, 0, 0) to Γ. The least direct gap lies at Γ. Here k is in the reciprocal axes of the conventional cell."]}, "run_times": {"relaxation_and_ground_state": ["The learned potential PET-MAD, first guess at the structure, which DFT may not use (24 atoms): 14 s on 4 vCPUs (Intel Xeon).", "r²SCAN single point, 2 runs (24 atoms): 18 s (5×5×5 k-mesh) and 22 s (3×3×3 k-mesh, spin-polarised) on 4 vCPUs (Intel Xeon).", "r²SCAN relaxation (24 atoms, 3×3×3 k-mesh, 3 steps): 6 s on 16 vCPUs (Intel Xeon).", "r²SCAN single point with band energies, 2 runs (24 atoms, 3×3×3 k-mesh): 8 s (bands at 23 k-points) and 14 s (bands at 38 k-points) on 16 vCPUs (Intel Xeon).", "Together these used 11 vCPU-minutes."]}}